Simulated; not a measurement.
{"formula": "Hg4Te3S", "space_group": "P-4m2", "property": "electric field gradients and quadrupole couplings", "method": {"name": "r²SCAN+rVV10", "program": "dft", "known_error": "These runs use's own PAW data, which differ from the ground state's."}, "notes": ["The gradients are for atoms at rest. Vzz is the tensor's principal value of largest size. A coupling is the size of eQVzz/h, for the isotope's tabulated quadrupole moment Q (Stone, IAEA, INDC(NDS)-0833, 2021). A site's number counts its element's sites in the structure's order.", "Spin–orbit coupling is left out, which can move the gradients at and beside Hg and Te. In our tests it moved some heavy elements' by next to nothing, and Bi's in Bi₂Se₃ by over half."], "caution": "Some of these results are doubtful; see the notes after them.", "values": {"sites": {"Hg1": {"Vzz_1e21_V_per_m2": -2.78, "asymmetry": 0.34, "Vzz_axis": "along c", "isotope": "201Hg", "quadrupole_coupling_size_MHz": 26.0, "highest_NQR_line_MHz": 13.2}, "Hg2": {"Vzz_1e21_V_per_m2": 5.65, "asymmetry": 0.43, "Vzz_axis": "along c", "isotope": "201Hg", "quadrupole_coupling_size_MHz": 52.9, "highest_NQR_line_MHz": 27.2}, "Te1": {"Vzz_1e21_V_per_m2": 2.88, "asymmetry": 0.0}, "Te2": {"Vzz_1e21_V_per_m2": 4.73, "asymmetry": 0.74}, "S": {"Vzz_1e21_V_per_m2": -4.93, "asymmetry": 0.0, "isotope": "33S", "quadrupole_coupling_size_MHz": 8.27, "highest_NQR_line_MHz": 4.14}}}, "structure": {"cell": {"a": 4.521, "c": 12.639}, "sites": [["Hg", "2g", 0, 0.5, 0.1328], ["Hg", "2g", 0, 0.5, 0.6036], ["Te", "1a", 0, 0, 0], ["Te", "2f", 0.5, 0.5, 0.2648], ["S", "1d", 0, 0, 0.5]], "relaxed_in": "r²SCAN+rVV10", "starting_structure": "a calculated one, made by putting other elements into a structure from the Materials Project or the Crystallography Open Database and relaxing it with the learned potential PET-OMat"}, "ground_state": {"method": "r²SCAN+rVV10", "program": "dft", "energy_above_hull_meV_per_atom": 30, "magnetic_order": "none"}, "notes_on_the_results": {"notes": ["At Te1, Te2 and S, a coarser mesh of k-points may change the gradient by up to a quarter, or by 0.04 × 10²¹ V/m² where it is small.", "We haven't compared a gradient at Hg1 and Hg2 with measurement, so the known error doesn't cover it.", "The remaining notes are on the crystal's structure and ground state.", "The ground state's bands, in r²SCAN+rVV10, touch or overlap only slightly, and that functional can close a real gap."]}, "run_times": {"this_property": ["r²SCAN+rVV10 single point with electric field gradients (8 atoms, 1,568 k-points): 4.0 min on 4 vCPUs (Intel Xeon).", "r²SCAN+rVV10 single point with electric field gradients on a coarser k-mesh as a check (8 atoms, 726 k-points): 45 s on 4 vCPUs (Intel Xeon).", "Together these used 19 vCPU-minutes."]}}